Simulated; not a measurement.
{"formula": "Ge3Si13", "space_group": "P1", "property": "surface energy and band edges", "of": {"face": "(1 2 -1)", "terminations": ["Ge2Si6, with GeSi7 at 0.79 Å beneath it as cut", "GeSi7, with Ge2Si6 at 0.79 Å beneath it as cut"]}, "method": {"name": "r²SCAN on a slab, with HSE06 for the band edges that are marked so", "program": "dft", "known_error": "In our tests on ten faces, ionisation energies were on average 0.4 eV off in HSE06 and 0.8 in r²SCAN, and up to 1.1 and 1.7 too low (MgO), and seven faces' affinities 0.3 and 0.4 eV off on average, and up to 0.9 and 1.2; the surface energy is untested."}, "notes": ["The band edges given are the crystal's own.", "Broken Ge–Si and Si–Si bonds may be left dangling, and a face that rebonds can have a far lower energy and other band edges.", "The surface stress is rough: in our test on one face of a metal, it went from 0.8 to 1.9 N/m with the mesh and the thickness.", "The cut breaks 4.8 Si–Si (2.35 to 2.37 Å) and 2.9 Ge–Si (2.38 to 2.40 Å) bonds per nm², for the two new faces together.", "The slab's two sides differ, so its energy and stress are their means, and any pair of numbers is in the order of the terminations.", "The slab is bare and stoichiometric. A learned potential (PET-OMat) chose its cut and starting positions, from which r²SCAN relaxed it, with its middle held. A reconstruction may have been missed."], "caution": "Some of these results are doubtful; see the notes after them.", "values": {"mean_surface_energy_J_per_m2": 1.58, "ionisation_energy_eV": [5.05, 5.06], "electron_affinity_eV": [4.31, 4.31], "ionisation_energy_hse06_eV": [5.22, 5.24], "electron_affinity_hse06_eV": [4.13, 4.15], "work_function_eV": [4.81, 4.82], "mean_tensile_surface_stress_averaged_over_directions_N_per_m": 0.4, "outer_atoms_move_out_from_slab_middle_A": [{"Si": {"least": -0.56, "greatest": 0.39}, "Ge": {"least": -0.47, "greatest": 0.5}}, {"Si": {"least": -0.56, "greatest": 0.42}, "Ge": {"least": -0.46, "greatest": 0.5}}]}, "structure": {"cell": {"a": 6.714, "b": 8.667, "c": 12.257, "alpha": 106.43, "beta": 90, "gamma": 104.97}, "sites": [["Ge", "1a", 0, 0, 0], ["Ge", "1a", 0.0032, 0.497, 0.2536], ["Ge", "1a", 0.1283, 0.8701, 0.1274], ["Ge", "1a", 0.1905, 0.0639, 0.3193], ["Ge", "1a", 0.3793, 0.6246, 0.8759], ["Ge", "1a", 0.8143, 0.4341, 0.9385], ["Si", "1a", 0.0653, 0.1853, 0.6891], ["Si", "1a", 0.0655, 0.6875, 0.4431], ["Si", "1a", 0.13, 0.3708, 0.8758], ["Si", "1a", 0.1901, 0.5599, 0.5647], ["Si", "1a", 0.2516, 0.7503, 0.7496], ["Si", "1a", 0.2558, 0.2512, 0.0017], ["Si", "1a", 0.3173, 0.9346, 0.4436], ["Si", "1a", 0.3197, 0.4359, 0.189], ["Si", "1a", 0.3789, 0.1247, 0.6286], ["Si", "1a", 0.4431, 0.3147, 0.3156], ["Si", "1a", 0.4449, 0.8107, 0.0662], ["Si", "1a", 0.5025, 0.9987, 0.7522], ["Si", "1a", 0.5033, 0.4998, 0.5024], ["Si", "1a", 0.5612, 0.1819, 0.9396], ["Si", "1a", 0.566, 0.6866, 0.1912], ["Si", "1a", 0.6273, 0.3732, 0.626], ["Si", "1a", 0.6268, 0.8721, 0.3786], ["Si", "1a", 0.6854, 0.0616, 0.0664], ["Si", "1a", 0.6932, 0.5614, 0.8108], ["Si", "1a", 0.7492, 0.2452, 0.2538], ["Si", "1a", 0.7527, 0.7488, 0.5031], ["Si", "1a", 0.8139, 0.937, 0.6888], ["Si", "1a", 0.8719, 0.123, 0.3798], ["Si", "1a", 0.8734, 0.6217, 0.1282], ["Si", "1a", 0.9395, 0.8102, 0.8105], ["Si", "1a", 0.9394, 0.3113, 0.5655]], "relaxed_in": "r²SCAN", "starting_structure": "a calculated one from the Open Quantum Materials Database", "slab": {"atoms": 192, "thickness_A": 19.0, "surface_cell": {"a": 13.98, "b": 15.5, "gamma": 106.1}}}, "ground_state": {"method": "r²SCAN", "program": "dft", "energy_above_hull_meV_per_atom": 5, "magnetic_order": "none"}, "notes_on_the_results": {"notes": ["The slab has no gap, because its faces have states of their own or charge passes between them. Moments or a larger reconstruction could open a gap and lower the energy.", "HSE06 was run on a mesh that is coarse for a slab with no gap, so its band edges are less sure.", "The remaining notes are on the crystal's structure and ground state.", "At its size, the gap in r²SCAN is typically 20 to 40% too narrow, by our tests, and can be under half the real one."]}, "run_times": {"this_property": ["The learned potential PET-OMat, first guess at the structure, which DFT may not use (32 atoms): 10 s on 4 vCPUs (Intel Xeon).", "The learned potential PET-OMat, screening and relaxations of candidate slabs, 5 runs: from 1.8 min (at most 128 atoms, 1 face) to 9.4 min (at most 128 atoms, 17 faces) on 16 vCPUs, summing to 17 min.", "r²SCAN single point, 21 runs: from 31 s (32 atoms, 66 k-points) to 11 min (192 atoms, 20 k-points, cell with vacuum) on 16 vCPUs (AMD EPYC), summing to 87 min.", "r²SCAN relaxation in a fixed cell, 9 runs (cell with vacuum): from 3.0 min (128 atoms, 4 k-points, 8 steps) to 11 min (192 atoms, 9 k-points, 6 steps) on 16 vCPUs (AMD EPYC), summing to 54 min.", "HSE06 single point with band energies (32 atoms, 18 k-points, bands at 5 k-points): 58 s on 32 vCPUs (AMD EPYC).", "r²SCAN single point with band energies, 2 runs (32 atoms, bands at 1 k-point): 15 s (24 k-points) and 23 s (40 k-points) on 16 vCPUs (AMD EPYC).", "HSE06 single point, 3 runs (128 atoms, 4 k-points, cell with vacuum): 96 min to 2.2 h each on 32 vCPUs (Intel Xeon), summing to 5.6 h.", "Together these used 222 vCPU-hours.", "These runs were for 3 cuts of its faces together."]}}